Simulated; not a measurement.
{"formula": "BeSiN2", "space_group": "Pna2_1", "property": "shifts of the vibrations at Γ with pressure", "method": {"name": "harmonic modes at Γ, from force constants by perturbation theory in r²SCAN, in cells with 2% less and more volume, with the shape and atoms relaxed", "program": "The DFT code, with our own scripts for the modes and their slopes", "known_error": "In our tests on 14 insulators without moments, half of 62 measured slopes, all under 10 cm⁻¹ per GPa, were met within 0.4, and nine in ten within 1.1."}, "notes": ["A Grüneisen parameter is −d ln ν/d ln V, and a slope is that times the frequency over the bulk modulus, both at zero pressure and 0 K.", "Polar modes are taken at their transverse frequencies.", "In our tests, two codes' Grüneisen parameters differed by up to 0.15 for lines above 170 cm⁻¹, and mostly by up to 0.4 for those from 90 to 150, and none under 90 was compared.", "The remaining notes are on the crystal's structure and ground state.", "The gap in r²SCAN is typically 20 to 30% too narrow, by our tests."], "values": {"highest_mode_slope_cm-1_per_GPa": 3.5, "highest_mode_gruneisen_parameter": 0.87, "least_gruneisen_parameter_of_modes_from_50_cm-1": 0.03, "modes": [{"frequency_cm-1": 304, "symmetry": "A1", "allowed_in": "Raman and infrared", "gruneisen_parameter": 0.06, "slope_cm-1_per_GPa": 0.1, "kinetic_energy_and_motion": "Si 62%, N 34%"}, {"frequency_cm-1": 315, "symmetry": "B1", "allowed_in": "Raman and infrared", "gruneisen_parameter": 0.03, "slope_cm-1_per_GPa": 0.1, "kinetic_energy_and_motion": "Si 47%, N 40%"}, {"frequency_cm-1": 634, "symmetry": "A1", "allowed_in": "Raman and infrared", "gruneisen_parameter": 2.35, "slope_cm-1_per_GPa": 6.3, "kinetic_energy_and_motion": "Be 61%, N 38%; stretches Be–N"}, {"frequency_cm-1": 638, "symmetry": "A1", "allowed_in": "Raman and infrared", "gruneisen_parameter": 2.09, "slope_cm-1_per_GPa": 5.7, "kinetic_energy_and_motion": "Be 59%, N 39%; stretches Be–N"}, {"frequency_cm-1": 666, "symmetry": "A1", "allowed_in": "Raman and infrared", "gruneisen_parameter": 1.61, "slope_cm-1_per_GPa": 4.5, "kinetic_energy_and_motion": "Be 77%, N 16%; stretches Be–N"}, {"frequency_cm-1": 719, "symmetry": "A1", "allowed_in": "Raman and infrared", "gruneisen_parameter": 1.17, "slope_cm-1_per_GPa": 3.6, "kinetic_energy_and_motion": "N 93%"}, {"frequency_cm-1": 759, "symmetry": "A1", "allowed_in": "Raman and infrared", "gruneisen_parameter": 1.05, "slope_cm-1_per_GPa": 3.4, "kinetic_energy_and_motion": "N 58%, Si 40%; stretches Si–N"}, {"frequency_cm-1": 885, "symmetry": "A1", "allowed_in": "Raman and infrared", "gruneisen_parameter": 1.04, "slope_cm-1_per_GPa": 3.9, "kinetic_energy_and_motion": "N 78%, Si 22%; stretches Si–N"}, {"frequency_cm-1": 893, "symmetry": "A1", "allowed_in": "Raman and infrared", "gruneisen_parameter": 0.98, "slope_cm-1_per_GPa": 3.7, "kinetic_energy_and_motion": "N 81%, Si 18%; stretches Si–N"}, {"frequency_cm-1": 953, "symmetry": "A2", "allowed_in": "Raman", "gruneisen_parameter": 0.87, "slope_cm-1_per_GPa": 3.5, "kinetic_energy_and_motion": "N 76%, Si 15%; stretches Si–N"}], "other_modes_as_cm-1_and_gruneisen_parameter": [[317, 0.15], [344, 0.28], [406, 0.44], [426, 0.48], [436, 0.51], [456, 0.72], [462, 0.22], [516, 0.32], [530, 0.85], [542, 0.86], [545, 0.7], [551, 0.52], [555, 0.45], [588, 0.72], [595, 1.56], [625, 2.4], [641, 1.87], [644, 2.1], [663, 2.12], [677, 1.53], [680, 1.69], [687, 1.14], [731, 1.55], [731, 1.61]], "bulk_modulus_GPa": 236, "percent_change_of_axes_for_1_percent_of_volume": {"a": 0.31, "b": 0.35, "c": 0.33}}, "structure": {"cell": {"a": 4.971, "b": 5.741, "c": 4.673}, "sites": [["Be", "4a", 0.083, 0.1252, 0], ["Si", "4a", 0.0851, 0.625, -0.0003], ["N", "4a", 0.0847, 0.1281, 0.3795], ["N", "4a", 0.079, 0.6221, 0.374]], "relaxed_in": "r²SCAN", "starting_structure": "a measured one from the Crystallography Open Database"}, "ground_state": {"method": "r²SCAN", "program": "dft", "energy_above_hull_meV_per_atom": 0, "magnetic_order": "none"}, "notes_on_the_results": {"notes": ["11 more frequencies, from 731 to 946 cm⁻¹, aren't listed.", "A separate calculation of its harmonic spectrum, by frozen waves, found no imaginary mode at its own wavevectors."]}, "run_times": {"this_property": ["r²SCAN relaxation in a fixed cell, 6 runs (16 atoms, 300 k-points): from 6 s (2 steps) to 22 s (5 steps) on 16 vCPUs, summing to 1.7 min.", "r²SCAN DFPT Γ-point phonons with their ground state, 3 runs (16 atoms, 72 k-points): 51 to 57 s each on 16 vCPUs (AMD EPYC), summing to 2.7 min.", "Together these used 70 vCPU-minutes."]}}